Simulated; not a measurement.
{"material": "amorphous SiO₂/largely crystalline HfO₂ with an oxide layer of 50% Eu and 50% La", "family": "dipole layers between amorphous silica and largely crystalline hafnia", "design": {"dopant": "La", "codopant": "Eu", "share": 50}, "added_cations_1e14_per_cm2": {"Eu": 3.63, "La": 3.63}, "method": "Learned potentials made this structure. NEP89 quenched the two films, and PET-MAD relaxed them, and then, with every mass set to 25 u, melted the middle of the stack at 5000 K, held it at 3200 K for 4.5 ps, cooled it to 1400 K in 9 ps and then to 100 K, and relaxed it. r²SCAN in VASP at 420 eV (PAW, Γ point, dipole correction) then relaxed it for up to 12 steps, towards 0.12 eV/Å. Atoms tagged 0 stayed where the potentials put them, and those tagged 2 moved as one body. A threshold shift is the vacuum step of a blank, which is the same stack with a layer of HfO₂, less this stack's. The learned potential is poor for open 4f shells, so it melted Y in place of Eu, and only the DFT relaxation tells the two apart. There Eu is trivalent, with its 4f electrons held in the core, so their levels are left out of the gap. Our DFT code has no PAW file of Eu, Gd or Yb with 4f in the core, so VASP calculated these cells. The undoped ones are our DFT code's.", "check_against_measurements": "This method missed its check: for six elements, differences between mean shifts were 0.32 V off, where 0.25 was allowed and predicting no change gives 0.44. That supports a large change's direction, and not its size. The other quantities are unchecked. No measured shift was compared for Eu.", "limits": "There is no silicon channel, gate metal or fixed charge, and the layer was put at the interface by hand. The potentials have no explicit long-range electrostatics. PET-MAD's energies favour large dipoles more than r²SCAN's do, so it probably exaggerates differences between layers. The slab's free faces can set its gap. The melt's height is fixed by an assumed volume for each oxide, which the added thickness mostly repeats.", "note": "This is one small glass. Its step scatters from glass to glass by 0.6 to 1.2 V, depending on the layer, so only the mean of many is a prediction. A state's shares are of its weight inside VASP's PAW spheres, and another division would give other shares.", "zero_of_the_shifts": "The blank only adds HfO₂ to HfO₂, which should shift nothing, yet its vacuum step lies 0.26 ± 0.05 V from that of the stack with no layer, for an unknown cause. So the zero of these shifts is unsure by about that much, and those from the blank were mostly more negative than the measured ones.", "threshold_shift_of_all_cells_V": {"mean": -0.536, "standard_error": 0.068, "cells": 127, "mean_from_the_stack_with_no_layer": -0.275}, "r2SCAN": {"vacuum_step_hafnia_less_silica_eV": -1.979, "slab_gap_eV": 2.925, "highest_filled_state_shares": {"O": 0.95, "Si": 0.01, "Hf": 0.0, "Eu": 0.03, "La": 0.0}, "lowest_empty_state_shares": {"O": 0.15, "Si": 0.0, "Hf": 0.36, "Eu": 0.08, "La": 0.4}, "threshold_shift_V": 0.64, "largest_force_left_eV_per_angstrom": 0.171, "dopants": {"Eu": {"effective_coordination_number": 5.53, "oxygen_bond_angstrom": 2.312, "share_of_its_oxygens_on_Si": 0.7, "share_of_its_oxygens_on_Hf": 0.4}, "La": {"effective_coordination_number": 5.4, "oxygen_bond_angstrom": 2.412, "share_of_its_oxygens_on_Si": 0.43, "share_of_its_oxygens_on_Hf": 0.62}}, "Si_O_Si_bridges": 40, "oxygens_on_one_Si": 16, "O_O_bonds": 0}, "structure_from_the_learned_potentials": {"cell_angstrom": [10.5, 10.5, 30.0], "elements": "O Si O O O O Si O O O Si O O O Si O O Si O Si O Si O O O Si O Si Si O Si Si O O O O Si O O O O O Si O O O O O Si Si Si Si O O O O O O O O Si O O Si Si Si O O Si O Si O Hf O O O Hf Hf Hf O O O Hf Hf O O O Hf Hf O O Hf O O O O Hf O O Hf Hf Hf O O O O O O Hf O Hf O O O O O Hf O Hf Hf O Hf O Hf O O O O O O Hf O Hf O O O O O Hf Hf O O O O O Eu O Eu O O La La O O Eu La O O O Eu O O La O", "tags": "10101111011001011011101010001011110111000010000100101010010000010110110022222221112212211212111112211222112221112121212121212121221122121211121111111111111111111111", "positions_angstrom": [[5.155, 1.51, 13.525], [9.276, 6.598, 9.064], [1.82, 10.171, 11.01], [2.996, 5.014, 5.347], [9.547, 1.513, 10.651], [8.326, 7.95, 12.549], [3.516, 6.642, 15.049], [9.602, 10.221, 13.099], [1.563, 6.036, 7.078], [8.334, 6.328, 10.422], [2.149, 9.082, 12.306], [9.256, 2.443, 7.632], [2.486, 1.594, 9.072], [9.426, 4.16, 19.025], [8.118, 1.306, 7.521], [7.918, 9.974, 10.92], [3.705, 8.631, 12.062], [5.619, 5.34, 8.618], [4.028, 1.086, 11.172], [3.02, 0.435, 10.11], [10.169, 5.663, 14.552], [3.418, 9.474, 7.601], [2.765, 4.306, 10.103], [8.483, 7.932, 8.546], [4.057, 4.042, 18.749], [4.455, 5.193, 6.05], [5.246, 6.572, 5.688], [1.819, 4.564, 6.415], [6.746, 1.281, 13.359], [4.248, 5.209, 7.708], [3.949, 2.022, 12.541], [1.123, 4.172, 10.336], [2.525, 2.008, 13.191], [0.502, 5.561, 10.834], [0.328, 7.123, 9.011], [5.972, 7.289, 11.622], [8.274, 9.583, 12.452], [3.577, 6.002, 11.883], [0.644, 3.569, 8.919], [4.739, 2.2, 7.764], [10.146, 8.079, 6.637], [4.772, 8.794, 7.026], [7.522, 6.734, 11.753], [6.522, 4.073, 8.099], [7.016, 1.912, 6.487], [3.622, 9.763, 9.204], [6.17, 6.789, 8.146], [7.219, 1.746, 11.854], [5.922, 2.996, 7.008], [5.887, 7.631, 6.773], [8.026, 1.085, 10.503], [8.675, 8.676, 7.12], [1.778, 10.073, 13.512], [8.685, 10.321, 7.169], [0.94, 3.369, 11.736], [0.257, 4.085, 6.312], [2.465, 3.141, 6.936], [2.593, 5.344, 14.768], [2.119, 8.528, 7.454], [7.323, 1.287, 8.935], [10.026, 3.853, 7.765], [3.101, 0.407, 6.868], [5.366, 3.873, 5.748], [4.528, 7.269, 12.343], [0.922, 7.451, 7.517], [10.088, 4.878, 16.021], [7.525, 5.641, 12.948], [9.201, 5.213, 8.165], [4.02, 4.658, 11.02], [5.308, 5.134, 10.169], [3.167, 1.871, 7.616], [7.318, 8.254, 6.283], [9.748, 2.473, 23.123], [8.394, 9.477, 24.584], [3.143, 5.973, 24.594], [8.393, 5.973, 24.585], [9.761, 5.972, 23.116], [7.092, 4.22, 24.222], [9.761, 9.474, 23.115], [9.486, 5.963, 20.977], [4.217, 0.784, 19.059], [4.223, 5.855, 21.004], [1.846, 7.723, 24.223], [7.098, 7.724, 24.215], [1.648, 5.92, 20.843], [8.335, 0.737, 22.633], [5.944, 2.475, 24.651], [0.307, 2.509, 19.505], [8.184, 7.828, 20.358], [3.085, 4.216, 22.642], [6.618, 3.638, 18.046], [1.839, 0.725, 24.23], [2.615, 7.964, 15.309], [4.224, 9.514, 20.987], [6.983, 9.543, 20.736], [6.552, 6.936, 15.843], [5.543, 9.561, 19.237], [0.691, 2.473, 24.653], [5.614, 4.221, 22.838], [5.436, 2.467, 19.246], [2.933, 4.23, 20.555], [4.509, 5.974, 23.121], [0.365, 4.221, 22.84], [5.953, 5.978, 24.643], [9.41, 0.973, 18.809], [1.86, 9.216, 20.068], [3.097, 7.725, 22.639], [5.613, 0.727, 22.839], [4.497, 2.475, 23.13], [6.748, 0.826, 18.766], [2.858, 0.675, 20.518], [4.051, 6.345, 16.583], [5.954, 9.472, 24.645], [7.106, 8.236, 18.581], [5.624, 7.725, 22.827], [4.974, 9.478, 17.17], [7.092, 0.726, 24.222], [9.476, 2.432, 21.018], [4.508, 9.475, 23.123], [0.211, 9.708, 18.99], [3.135, 2.476, 24.611], [3.05, 7.483, 20.517], [8.336, 4.214, 22.634], [8.124, 4.326, 20.56], [0.702, 5.977, 24.647], [2.148, 6.772, 18.604], [3.142, 9.476, 24.595], [4.261, 2.529, 20.97], [0.365, 0.728, 22.84], [3.084, 0.737, 22.644], [8.082, 6.381, 14.72], [1.47, 4.114, 18.974], [1.84, 4.22, 24.23], [8.385, 2.475, 24.602], [9.822, 7.75, 19.093], [0.376, 7.724, 22.83], [4.441, 7.809, 19.071], [8.348, 7.726, 22.629], [8.082, 0.777, 20.463], [0.3, 5.941, 19.292], [9.509, 9.646, 20.829], [0.701, 9.471, 24.646], [1.437, 0.913, 19.002], [6.956, 2.62, 20.609], [8.432, 4.958, 16.186], [0.593, 1.274, 12.267], [1.281, 7.743, 12.639], [1.192, 5.517, 12.841], [8.728, 8.185, 15.245], [4.432, 3.523, 12.059], [6.007, 6.087, 18.015], [8.205, 2.565, 16.833], [10.467, 3.332, 16.213], [0.911, 9.299, 17.184], [2.497, 4.881, 17.178], [0.413, 8.813, 14.83], [7.453, 1.761, 14.758], [4.659, 7.039, 13.957], [7.112, 5.991, 20.126], [2.991, 8.477, 17.383], [6.993, 10.098, 13.41], [1.738, 2.485, 20.918], [6.712, 9.216, 15.855], [0.405, 5.769, 17.093]]}, "structure_after_r2SCAN": {"cell_angstrom": [10.5, 10.5, 30.0], "elements": "O Si O O O O Si O O O Si O O O Si O O Si O Si O Si O O O Si O Si Si O Si Si O O O O Si O O O O O Si O O O O O Si Si Si Si O O O O O O O O Si O O Si Si Si O O Si O Si O Hf O O O Hf Hf Hf O O O Hf Hf O O O Hf Hf O O Hf O O O O Hf O O Hf Hf Hf O O O O O O Hf O Hf O O O O O Hf O Hf Hf O Hf O Hf O O O O O O Hf O Hf O O O O O Hf Hf O O O O O Eu O Eu O O La La O O Eu La O O O Eu O O La O", "tags": "10101111011001011011101010001011110111000010000100101010010000010110110022222221112212211212111112211222112221112121212121212121221122121211121111111111111111111111", "positions_angstrom": [[5.114, 1.632, 13.536], [9.276, 6.598, 9.064], [1.718, 10.173, 10.877], [2.996, 5.014, 5.347], [9.5, 1.58, 10.649], [8.19, 7.97, 12.574], [3.554, 6.776, 14.856], [9.525, 10.233, 13.092], [1.563, 6.036, 7.078], [8.302, 6.36, 10.402], [2.098, 9.129, 12.155], [9.256, 2.443, 7.632], [2.486, 1.594, 9.072], [9.422, 4.398, 18.751], [8.118, 1.306, 7.521], [7.889, 10.004, 10.902], [3.664, 8.721, 11.936], [5.619, 5.34, 8.618], [3.834, 1.118, 11.28], [2.983, 0.438, 10.098], [10.088, 5.994, 14.39], [3.418, 9.474, 7.601], [2.731, 4.423, 10.019], [8.483, 7.932, 8.546], [4.032, 4.219, 18.48], [4.455, 5.193, 6.05], [5.246, 6.572, 5.688], [1.819, 4.564, 6.415], [6.682, 1.339, 13.322], [4.248, 5.209, 7.708], [3.838, 2.109, 12.621], [1.114, 4.201, 10.289], [2.482, 2.125, 13.405], [0.315, 5.509, 10.744], [0.328, 7.123, 9.011], [5.928, 7.399, 11.418], [8.188, 9.619, 12.442], [3.547, 6.107, 11.749], [0.644, 3.569, 8.919], [4.739, 2.2, 7.764], [10.146, 8.079, 6.637], [4.772, 8.794, 7.026], [7.424, 6.763, 11.669], [6.522, 4.073, 8.099], [7.016, 1.912, 6.487], [3.622, 9.763, 9.204], [6.17, 6.789, 8.146], [7.15, 1.779, 11.815], [5.922, 2.996, 7.008], [5.887, 7.631, 6.773], [7.991, 1.119, 10.488], [8.675, 8.676, 7.12], [1.755, 10.119, 13.368], [8.685, 10.321, 7.169], [1.065, 3.408, 11.7], [0.257, 4.085, 6.312], [2.465, 3.141, 6.936], [2.636, 5.468, 14.568], [2.119, 8.528, 7.454], [7.323, 1.287, 8.935], [10.026, 3.853, 7.765], [3.101, 0.407, 6.868], [5.366, 3.873, 5.748], [4.506, 7.37, 12.174], [0.922, 7.451, 7.517], [10.01, 5.185, 15.835], [7.352, 5.7, 12.882], [9.201, 5.213, 8.165], [3.975, 4.713, 10.971], [5.318, 5.105, 10.166], [3.167, 1.871, 7.616], [7.318, 8.254, 6.283], [9.726, 2.746, 22.818], [8.371, 9.75, 24.278], [3.12, 6.246, 24.288], [8.37, 6.246, 24.28], [9.738, 6.245, 22.811], [7.069, 4.494, 23.917], [9.738, 9.747, 22.809], [9.476, 6.199, 20.686], [4.204, 1.059, 18.808], [4.202, 6.114, 20.696], [1.824, 7.996, 23.918], [7.075, 7.997, 23.909], [1.634, 6.18, 20.599], [8.312, 1.01, 22.328], [5.921, 2.748, 24.346], [0.302, 2.775, 19.253], [8.183, 8.098, 20.091], [3.062, 4.488, 22.337], [6.693, 3.967, 18.005], [1.816, 0.998, 23.925], [2.643, 8.094, 15.061], [4.208, 9.811, 20.715], [6.979, 9.824, 20.487], [6.493, 7.244, 15.71], [5.513, 9.836, 19.023], [0.668, 2.746, 24.348], [5.591, 4.494, 22.533], [5.43, 2.72, 19.035], [2.915, 4.497, 20.275], [4.486, 6.246, 22.816], [0.342, 4.494, 22.535], [5.93, 6.251, 24.338], [9.393, 1.237, 18.52], [1.87, 9.496, 19.772], [3.075, 7.998, 22.334], [5.59, 1.0, 22.533], [4.474, 2.748, 22.825], [6.74, 1.1, 18.502], [2.836, 0.939, 20.235], [4.028, 6.487, 16.4], [5.932, 9.745, 24.339], [7.115, 8.543, 18.343], [5.601, 7.998, 22.522], [4.986, 9.783, 16.988], [7.069, 0.999, 23.917], [9.461, 2.692, 20.732], [4.486, 9.748, 22.817], [0.204, 9.979, 18.732], [3.112, 2.749, 24.306], [3.01, 7.732, 20.229], [8.313, 4.487, 22.329], [8.089, 4.581, 20.244], [0.679, 6.25, 24.342], [2.128, 7.06, 18.396], [3.12, 9.749, 24.29], [4.251, 2.803, 20.706], [0.342, 1.001, 22.534], [3.061, 1.01, 22.339], [7.943, 6.654, 14.559], [1.436, 4.388, 18.756], [1.817, 4.493, 23.924], [8.362, 2.748, 24.297], [9.822, 8.026, 18.855], [0.353, 7.997, 22.525], [4.452, 8.078, 18.842], [8.326, 7.998, 22.324], [8.072, 1.041, 20.197], [0.307, 6.219, 19.034], [9.504, 9.931, 20.551], [0.678, 9.744, 24.341], [1.418, 1.181, 18.74], [6.944, 2.846, 20.4], [8.364, 5.217, 16.004], [0.569, 1.329, 12.26], [1.213, 7.81, 12.436], [1.146, 5.59, 12.743], [8.706, 8.376, 15.183], [4.286, 3.587, 12.05], [5.944, 6.35, 17.828], [8.204, 2.828, 16.69], [10.464, 3.646, 15.99], [0.826, 9.558, 16.92], [2.465, 4.916, 16.852], [0.376, 8.79, 14.658], [7.446, 1.788, 14.714], [4.705, 7.11, 13.769], [7.12, 6.293, 19.898], [2.982, 8.786, 17.127], [6.903, 10.158, 13.368], [1.734, 2.748, 20.638], [6.895, 9.558, 15.926], [0.374, 6.061, 16.881]]}, "run_times": ["melt and quench of 2 cells with the learned potential PET-MAD, 64 runs (164 atoms): 2,066 to 4,894 s each on 4 vCPUs (AMD EPYC, Intel Xeon).", "r²SCAN relaxation in VASP, 127 runs (164 atoms): 2,316 to 6,812 s each on 16 vCPUs (AMD EPYC, Intel Xeon).", "HSE06 single point in VASP, 4 runs (164 atoms): 1,960 to 2,099 s each on 16 vCPUs (AMD EPYC)."]}